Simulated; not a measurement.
{"material": "amorphous Ti₀.₈B₀.₂O₁.₆₃N₀.₁₈ on SiGe", "family": "amorphous insulators on silicon, germanium and other cubic channels", "design": {"channel": "SiGe", "host": "Ti", "guest": "B", "share": 0.2, "nitrogen": 0.1}, "what": "one periodic stack of amorphous Ti₀.₈B₀.₂O₁.₆₃N₀.₁₈ and SiGe(001), with two interfaces", "formula": "Ti36B9Ge44N9O88Si44", "method": "A stack is periodic, with two abrupt interfaces on SiGe(001), and has no native oxide, interlayer, hydrogen or fixed charge. The insulator has just enough extra anions to take the electrons of the faces' cut bonds. The channel is an unstrained, ordered cell of eight atoms, and not a random alloy. The insulator was melted and quenched between the faces by the learned potential PET-MAD, with every mass set to 25 u, under restraints that keep the channel whole, its back bonds free of anions, the anions apart and the film unpolarised. Then r²SCAN relaxed it for up to about eight steps at one k-point, with the channel's inner planes held, and lined up the two sides by the potentials at their atoms. The insulator's edges are medians over 6 cells of the glass alone, which PET-MAD quenched and r²SCAN relaxed. They are from PBE0 with 1/ε∞ of exact exchange, in one snapshot of PET-MAD's zero-point and 300 K vibrations. The channel's edges are HSE06's at r²SCAN's lattice, with the valence edge raised as spin–orbit coupling raises r²SCAN's. The code is our DFT code, but for the channel's lattice and spin–orbit shift and the glass's ε∞, which are VASP's.", "check_against_measurements": {"summary": "This method failed its check, against internal photoemission from one group on 12 channels and photoemission from seven groups on silicon. Between channels, a change in the insulator's conduction edge over the channel's valence edge was 0.68 eV off (root mean square), where 0.5 was allowed and predicting no change gives 0.70. A change of insulator was 0.69 eV off for electrons, against 0.64, and 0.87 for holes, against 0.92. Without silica, both were about twice as far off as predicting no change. Against internal photoemission, the conduction edges of insulators other than silica lay 0.5 eV too low on silicon, on average, and 0.5 eV too high on germanium. Barriers for holes were 0.7 eV too high on average, and Al₂O₃'s and HfO₂'s on silicon 0.9 to 2.3 eV too high. Nine of the alloy channels weren't compared, SiGe among them. The channel's gap, which the barrier for electrons subtracts, is unchecked, as are the density, the permittivity and the bonds.", "properties": {}}, "caveats": ["The potential feels no long-range field, and it sets where the ions near the interface end up, and so the interface's dipole. Melting eight pairs again in r²SCAN moved their mean barriers by up to 0.7 eV, and the standard errors leave that out.", "A stack has a gap if r²SCAN gives it over 0.3 eV at its one k-point. The others are averaged in, and the mean is unsound if they are the majority.", "By our own rule, a cell is partly crystallised if its cations' strongest Bragg peak is over half a perfect crystal's. Glassy ones have 0.15 to 0.4 of it, and some lie between.", "The hybrid's gaps of these glasses can miss those of real films by about 2 eV either way. Silica's is 9.9 eV against a measured 8.9 (Afanas'ev and Stesmans, 2000)."], "this_stack": {"electron_barrier_ev": 1.083, "hole_barrier_ev": 2.26, "r2scan_gap_at_one_k_point_ev": 0.37}, "mean_of_all_stacks": {"electron_barrier_ev": null, "hole_barrier_ev": null, "percent_with_a_gap": 40.0}, "partly_crystallised": false, "strongest_bragg_peak_of_the_cations": 0.175, "mean_atom_of_the_channel_faces": {"bonds_to_insulator_anions": 1.938, "bonds_to_insulator_cations": 0.062, "bonds_along_the_face": 0.125, "share_with_under_four_bonds": 0.0}, "largest_force_left_ev_angstrom": 0.179, "quench_ps": 14.4, "structure_from_learned_potential": {"lattice_angstrom": [[11.106, 0.0, 0.0], [0.0, 11.106, 0.0], [0.0, 0.0, 30.892]], "sites_fractional": [["Si", 0.9786, 0.9751, 0.4501], ["Ge", 0.2578, 0.2448, 0.4507], ["Si", 0.9746, 0.4253, 0.471], ["Ge", 0.2705, 0.75, 0.4484], ["Si", 0.495, 0.941, 0.4577], ["Ge", 0.7898, 0.2974, 0.4503], ["Si", 0.458, 0.4733, 0.4538], ["Ge", 0.7832, 0.7472, 0.4338], ["Si", 0.1082, 0.3713, 0.4098], ["Ge", 0.3937, 0.1031, 0.4113], ["Si", 0.122, 0.8689, 0.4064], ["Ge", 0.382, 0.6174, 0.4018], ["Si", 0.6226, 0.3841, 0.4098], ["Ge", 0.8795, 0.1286, 0.4069], ["Si", 0.6229, 0.8647, 0.4018], ["Ge", 0.9061, 0.5922, 0.4015], ["Si", 0.0017, 0.2479, 0.3603], ["Ge", 0.2493, 0.9984, 0.3626], ["Si", 0.0052, 0.7464, 0.3593], ["Ge", 0.2394, 0.4958, 0.3616], ["Si", 0.5056, 0.247, 0.3642], ["Ge", 0.7455, 0.0046, 0.3611], ["Si", 0.5009, 0.7454, 0.3578], ["Ge", 0.7443, 0.5012, 0.3599], ["Si", 0.1223, 0.125, 0.3146], ["Ge", 0.3778, 0.375, 0.3146], ["Si", 0.1223, 0.625, 0.3146], ["Ge", 0.3778, 0.875, 0.3146], ["Si", 0.6223, 0.125, 0.3146], ["Ge", 0.8778, 0.375, 0.3146], ["Si", 0.6223, 0.625, 0.3146], ["Ge", 0.8778, 0.875, 0.3146], ["Si", 0.0027, 0.0, 0.2696], ["Ge", 0.2472, 0.25, 0.2696], ["Si", 0.0027, 0.5, 0.2696], ["Ge", 0.2472, 0.75, 0.2696], ["Si", 0.5027, 0.0, 0.2696], ["Ge", 0.7472, 0.25, 0.2696], ["Si", 0.5027, 0.5, 0.2696], ["Ge", 0.7472, 0.75, 0.2696], ["Si", 0.1223, 0.375, 0.2247], ["Ge", 0.3778, 0.125, 0.2247], ["Si", 0.1223, 0.875, 0.2247], ["Ge", 0.3778, 0.625, 0.2247], ["Si", 0.6223, 0.375, 0.2247], ["Ge", 0.8778, 0.125, 0.2247], ["Si", 0.6223, 0.875, 0.2247], ["Ge", 0.8778, 0.625, 0.2247], ["Si", 0.0027, 0.25, 0.1798], ["Ge", 0.2472, 0.0, 0.1798], ["Si", 0.0027, 0.75, 0.1798], ["Ge", 0.2472, 0.5, 0.1798], ["Si", 0.5027, 0.25, 0.1798], ["Ge", 0.7472, 0.0, 0.1798], ["Si", 0.5027, 0.75, 0.1798], ["Ge", 0.7472, 0.5, 0.1798], ["Si", 0.1223, 0.125, 0.1348], ["Ge", 0.3778, 0.375, 0.1348], ["Si", 0.1223, 0.625, 0.1348], ["Ge", 0.3778, 0.875, 0.1348], ["Si", 0.6223, 0.125, 0.1348], ["Ge", 0.8778, 0.375, 0.1348], ["Si", 0.6223, 0.625, 0.1348], ["Ge", 0.8778, 0.875, 0.1348], ["Si", 0.9934, 0.0048, 0.0911], ["Ge", 0.2435, 0.2561, 0.0904], ["Si", 0.9967, 0.5038, 0.0894], ["Ge", 0.2507, 0.7479, 0.0905], ["Si", 0.5007, 0.0059, 0.0878], ["Ge", 0.7533, 0.2471, 0.0922], ["Si", 0.4968, 0.5046, 0.0909], ["Ge", 0.7451, 0.7586, 0.0871], ["Si", 0.1131, 0.3753, 0.0452], ["Ge", 0.3799, 0.1435, 0.0455], ["Si", 0.1205, 0.8797, 0.0523], ["Ge", 0.3787, 0.6283, 0.0422], ["Si", 0.6297, 0.3798, 0.0537], ["Ge", 0.8763, 0.1303, 0.0426], ["Si", 0.6189, 0.887, 0.0391], ["Ge", 0.8839, 0.6376, 0.0431], ["Si", 0.0286, 0.2251, 0.999], ["Ge", 0.2334, 0.0174, 0.0098], ["Si", 0.0337, 0.747, 0.0031], ["Ge", 0.2212, 0.5176, 0.0007], ["Si", 0.5183, 0.2679, 0.0053], ["Ge", 0.7164, 0.0527, 0.9916], ["Si", 0.5212, 0.7353, 0.9977], ["Ge", 0.7305, 0.5201, 0.0067], ["O", 0.4783, 0.7777, 0.9515], ["O", 0.8639, 0.6775, 0.8324], ["N", 0.7094, 0.3058, 0.6784], ["O", 0.6628, 0.5482, 0.8759], ["B", 0.3389, 0.5072, 0.6271], ["O", 0.3781, 0.8595, 0.4667], ["O", 0.8253, 0.7158, 0.6045], ["B", 0.8099, 0.8317, 0.4999], ["O", 0.0215, 0.9602, 0.8254], ["O", 0.2909, 0.2795, 0.5865], ["O", 0.3626, 0.0873, 0.7359], ["O", 0.2291, 0.4453, 0.9498], ["B", 0.3424, 0.9959, 0.645], ["N", 0.0328, 0.6758, 0.6676], ["O", 0.027, 0.3379, 0.5088], ["Ti", 0.085, 0.6525, 0.5258], ["B", 0.4741, 0.1376, 0.7248], ["Ti", 0.373, 0.2614, 0.6435], ["O", 0.7843, 0.0697, 0.9391], ["O", 0.0763, 0.5743, 0.7828], ["O", 0.2442, 0.2274, 0.5089], ["Ti", 0.5894, 0.9552, 0.8537], ["Ti", 0.7635, 0.691, 0.8759], ["O", 0.051, 0.9004, 0.5979], ["O", 0.5859, 0.8697, 0.7413], ["O", 0.8072, 0.2858, 0.5827], ["Ti", 0.5623, 0.2506, 0.8057], ["O", 0.3704, 0.3598, 0.4454], ["Ti", 0.6922, 0.003, 0.7552], ["Ti", 0.5835, 0.8813, 0.6707], ["O", 0.6235, 0.8749, 0.6104], ["B", 0.5971, 0.2525, 0.6649], ["O", 0.2497, 0.5138, 0.8491], ["Ti", 0.4543, 0.8116, 0.7759], ["O", 0.5654, 0.1194, 0.755], ["O", 0.9568, 0.219, 0.6813], ["O", 0.0523, 0.4237, 0.691], ["Ti", 0.9471, 0.2177, 0.6053], ["O", 0.8762, 0.6733, 0.7446], ["O", 0.7155, 0.2291, 0.4955], ["O", 0.8848, 0.4069, 0.752], ["Ti", 0.9783, 0.7643, 0.6174], ["Ti", 0.9748, 0.7674, 0.7117], ["Ti", 0.8523, 0.0255, 0.678], ["B", 0.2991, 0.5508, 0.5116], ["Ti", 0.7144, 0.3922, 0.619], ["Ti", 0.5059, 0.1648, 0.9091], ["O", 0.5044, 0.9912, 0.9099], ["O", 0.9598, 0.2669, 0.9551], ["O", 0.0268, 0.0818, 0.8895], ["O", 0.6174, 0.6272, 0.9904], ["B", 0.9322, 0.811, 0.9258], ["O", 0.7428, 0.7294, 0.4909], ["Ti", 0.2866, 0.3901, 0.8996], ["Ti", 0.8621, 0.3639, 0.6946], ["N", 0.8591, 0.0199, 0.7409], ["Ti", 0.6534, 0.9379, 0.5545], ["N", 0.3531, 0.2258, 0.9073], ["N", 0.8701, 0.8728, 0.461], ["N", 0.4288, 0.5226, 0.5054], ["O", 0.8594, 0.4573, 0.6451], ["O", 0.3702, 0.085, 0.6159], ["O", 0.9008, 0.8678, 0.6705], ["O", 0.8808, 0.0789, 0.6234], ["O", 0.1634, 0.3108, 0.8714], ["Ti", 0.3774, 0.6187, 0.8582], ["Ti", 0.5842, 0.4404, 0.9266], ["O", 0.3962, 0.4208, 0.6509], ["O", 0.5735, 0.2725, 0.6208], ["O", 0.1238, 0.6417, 0.9871], ["O", 0.8046, 0.8912, 0.5382], ["N", 0.238, 0.6548, 0.495], ["Ti", 0.3675, 0.8836, 0.9217], ["O", 0.7064, 0.9834, 0.8127], ["Ti", 0.3374, 0.1441, 0.5545], ["O", 0.4108, 0.2787, 0.7835], ["O", 0.7298, 0.4506, 0.9556], ["O", 0.7598, 0.4783, 0.8115], ["Ti", 0.9045, 0.5662, 0.7882], ["O", 0.2228, 0.5334, 0.6377], ["Ti", 0.093, 0.9753, 0.5467], ["O", 0.0467, 0.6304, 0.5854], ["O", 0.5846, 0.1561, 0.9774], ["O", 0.8538, 0.7166, 0.9252], ["Ti", 0.127, 0.4455, 0.8118], ["Ti", 0.8597, 0.3065, 0.8084], ["Ti", 0.6696, 0.6994, 0.613], ["O", 0.2297, 0.984, 0.6632], ["O", 0.2336, 0.2507, 0.6759], ["O", 0.6776, 0.0838, 0.5706], ["O", 0.5512, 0.1373, 0.8507], ["O", 0.5909, 0.6912, 0.5589], ["O", 0.0368, 0.0341, 0.4926], ["Ti", 0.0018, 0.0403, 0.7729], ["Ti", 0.0639, 0.5193, 0.6399], ["O", 0.4836, 0.181, 0.5358], ["Ti", 0.1447, 0.3311, 0.5512], ["O", 0.428, 0.921, 0.6621], ["O", 0.5651, 0.9564, 0.503], ["O", 0.9447, 0.8806, 0.8899], ["O", 0.0801, 0.8819, 0.7371], ["Ti", 0.1068, 0.2738, 0.7088], ["O", 0.9793, 0.5612, 0.4912], ["O", 0.1309, 0.1262, 0.9849], ["O", 0.8367, 0.2534, 0.8685], ["O", 0.6233, 0.4019, 0.5543], ["O", 0.6589, 0.8145, 0.8724], ["O", 0.3048, 0.914, 0.9755], ["O", 0.4638, 0.9114, 0.8222], ["O", 0.1703, 0.3328, 0.7667], ["O", 0.9757, 0.429, 0.8304], ["O", 0.4333, 0.503, 0.8988], ["O", 0.6086, 0.2969, 0.9067], ["Ti", 0.8935, 0.1732, 0.9118], ["O", 0.964, 0.1899, 0.7951], ["O", 0.3204, 0.8477, 0.7491], ["O", 0.6307, 0.536, 0.6178], ["O", 0.7187, 0.2466, 0.7889], ["O", 0.0635, 0.8084, 0.522], ["O", 0.9953, 0.8346, 0.963], ["O", 0.2165, 0.4797, 0.5354], ["O", 0.2514, 0.9994, 0.5453], ["B", 0.6636, 0.4773, 0.8376], ["O", 0.4462, 0.6683, 0.8072], ["Ti", 0.5269, 0.5422, 0.5592], ["N", 0.1373, 0.1087, 0.7414], ["O", 0.2554, 0.9915, 0.8991], ["Ti", 0.2133, 0.1398, 0.8807], ["B", 0.0009, 0.9714, 0.8678], ["Ti", 0.2731, 0.1933, 0.7753], ["O", 0.6201, 0.7275, 0.6709], ["O", 0.3943, 0.5634, 0.5938], ["O", 0.0552, 0.3687, 0.6009], ["O", 0.2505, 0.1159, 0.8249], ["O", 0.4845, 0.3784, 0.9731], ["O", 0.33, 0.7492, 0.8865], ["Ti", 0.6421, 0.2346, 0.5465], ["N", 0.4927, 0.2014, 0.6861], ["Ti", 0.2213, 0.9657, 0.7215], ["O", 0.0574, 0.1532, 0.5693], ["O", 0.6892, 0.0097, 0.6847], ["O", 0.5686, 0.4033, 0.8298]]}, "structure_after_r2scan": {"lattice_angstrom": [[11.106, 0.0, 0.0], [0.0, 11.106, 0.0], [0.0, 0.0, 30.892]], "sites_fractional": [["Si", 0.9791, 0.98, 0.4489], ["Ge", 0.2553, 0.2486, 0.4506], ["Si", 0.9693, 0.4218, 0.4723], ["Ge", 0.2717, 0.7535, 0.4472], ["Si", 0.4959, 0.9424, 0.4572], ["Ge", 0.7871, 0.2942, 0.4519], ["Si", 0.4574, 0.473, 0.4502], ["Ge", 0.7793, 0.7525, 0.4361], ["Si", 0.1028, 0.3752, 0.4083], ["Ge", 0.3915, 0.1045, 0.4104], ["Si", 0.1227, 0.8712, 0.407], ["Ge", 0.3806, 0.6198, 0.4004], ["Si", 0.6234, 0.3797, 0.4101], ["Ge", 0.878, 0.1316, 0.4067], ["Si", 0.6216, 0.8664, 0.4008], ["Ge", 0.8932, 0.6029, 0.3994], ["Si", 0.0002, 0.2478, 0.3593], ["Ge", 0.249, 0.9976, 0.362], ["Si", 0.0074, 0.7478, 0.3596], ["Ge", 0.2388, 0.4955, 0.361], ["Si", 0.5048, 0.247, 0.364], ["Ge", 0.7473, 0.0046, 0.3609], ["Si", 0.501, 0.7459, 0.3571], ["Ge", 0.7415, 0.4955, 0.3592], ["Si", 0.1223, 0.125, 0.3146], ["Ge", 0.3778, 0.375, 0.3146], ["Si", 0.1223, 0.625, 0.3146], ["Ge", 0.3778, 0.875, 0.3146], ["Si", 0.6223, 0.125, 0.3146], ["Ge", 0.8778, 0.375, 0.3146], ["Si", 0.6223, 0.625, 0.3146], ["Ge", 0.8778, 0.875, 0.3146], ["Si", 0.0027, 0.0, 0.2696], ["Ge", 0.2472, 0.25, 0.2696], ["Si", 0.0027, 0.5, 0.2696], ["Ge", 0.2472, 0.75, 0.2696], ["Si", 0.5027, 0.0, 0.2696], ["Ge", 0.7472, 0.25, 0.2696], ["Si", 0.5027, 0.5, 0.2696], ["Ge", 0.7472, 0.75, 0.2696], ["Si", 0.1223, 0.375, 0.2247], ["Ge", 0.3778, 0.125, 0.2247], ["Si", 0.1223, 0.875, 0.2247], ["Ge", 0.3778, 0.625, 0.2247], ["Si", 0.6223, 0.375, 0.2247], ["Ge", 0.8778, 0.125, 0.2247], ["Si", 0.6223, 0.875, 0.2247], ["Ge", 0.8778, 0.625, 0.2247], ["Si", 0.0027, 0.25, 0.1798], ["Ge", 0.2472, 0.0, 0.1798], ["Si", 0.0027, 0.75, 0.1798], ["Ge", 0.2472, 0.5, 0.1798], ["Si", 0.5027, 0.25, 0.1798], ["Ge", 0.7472, 0.0, 0.1798], ["Si", 0.5027, 0.75, 0.1798], ["Ge", 0.7472, 0.5, 0.1798], ["Si", 0.1223, 0.125, 0.1348], ["Ge", 0.3778, 0.375, 0.1348], ["Si", 0.1223, 0.625, 0.1348], ["Ge", 0.3778, 0.875, 0.1348], ["Si", 0.6223, 0.125, 0.1348], ["Ge", 0.8778, 0.375, 0.1348], ["Si", 0.6223, 0.625, 0.1348], ["Ge", 0.8778, 0.875, 0.1348], ["Si", 0.9947, 0.0023, 0.0906], ["Ge", 0.2447, 0.2548, 0.0899], ["Si", 0.9975, 0.5025, 0.089], ["Ge", 0.2508, 0.7475, 0.0903], ["Si", 0.5017, 0.0054, 0.0876], ["Ge", 0.7535, 0.2477, 0.0919], ["Si", 0.4974, 0.5036, 0.0905], ["Ge", 0.7471, 0.757, 0.087], ["Si", 0.1143, 0.3743, 0.0441], ["Ge", 0.3816, 0.1418, 0.0441], ["Si", 0.121, 0.8775, 0.0506], ["Ge", 0.3808, 0.6292, 0.0414], ["Si", 0.6294, 0.3785, 0.0523], ["Ge", 0.8791, 0.131, 0.0424], ["Si", 0.6218, 0.8851, 0.0392], ["Ge", 0.8854, 0.6358, 0.0417], ["Si", 0.0299, 0.2239, 0.9978], ["Ge", 0.2344, 0.0157, 0.0088], ["Si", 0.0359, 0.7437, 0.0011], ["Ge", 0.2236, 0.5177, 0.0013], ["Si", 0.5247, 0.261, 0.0035], ["Ge", 0.7244, 0.0469, 0.9923], ["Si", 0.5255, 0.735, 0.9975], ["Ge", 0.7308, 0.5184, 0.0058], ["O", 0.4824, 0.7808, 0.9514], ["O", 0.8657, 0.6662, 0.8314], ["N", 0.702, 0.2917, 0.6753], ["O", 0.6724, 0.5341, 0.8711], ["B", 0.3553, 0.5052, 0.6257], ["O", 0.3792, 0.8619, 0.4666], ["O", 0.8289, 0.7034, 0.5948], ["B", 0.8169, 0.8409, 0.5003], ["O", 0.0278, 0.9509, 0.8223], ["O", 0.2856, 0.2775, 0.5873], ["O", 0.364, 0.0734, 0.7301], ["O", 0.2393, 0.4421, 0.9507], ["B", 0.3321, 0.9851, 0.6408], ["N", 0.041, 0.6804, 0.663], ["O", 0.0229, 0.3384, 0.5105], ["Ti", 0.0825, 0.6571, 0.5226], ["B", 0.4727, 0.1277, 0.7187], ["Ti", 0.3503, 0.2557, 0.6464], ["O", 0.7934, 0.0579, 0.9393], ["O", 0.0851, 0.5646, 0.7908], ["O", 0.242, 0.2319, 0.5083], ["Ti", 0.5864, 0.9471, 0.8481], ["Ti", 0.7604, 0.6838, 0.8731], ["O", 0.0394, 0.9038, 0.5962], ["O", 0.575, 0.8546, 0.7359], ["O", 0.8247, 0.2912, 0.585], ["Ti", 0.564, 0.2427, 0.7986], ["O", 0.3687, 0.3597, 0.4418], ["Ti", 0.6837, 0.9873, 0.7498], ["Ti", 0.5691, 0.8639, 0.6659], ["O", 0.6278, 0.8676, 0.6064], ["B", 0.5919, 0.241, 0.6586], ["O", 0.2565, 0.5101, 0.8524], ["Ti", 0.4479, 0.8009, 0.7728], ["O", 0.5673, 0.1105, 0.748], ["O", 0.9674, 0.2595, 0.6781], ["O", 0.0945, 0.4572, 0.6919], ["Ti", 0.9592, 0.2272, 0.6104], ["O", 0.8904, 0.651, 0.7421], ["O", 0.7124, 0.2158, 0.4949], ["O", 0.9173, 0.3898, 0.7504], ["Ti", 0.9752, 0.7613, 0.6122], ["Ti", 0.9677, 0.7581, 0.7075], ["Ti", 0.8351, 0.9967, 0.6734], ["B", 0.3001, 0.5517, 0.5089], ["Ti", 0.7176, 0.385, 0.6174], ["Ti", 0.5137, 0.1589, 0.9038], ["O", 0.5128, 0.9857, 0.9055], ["O", 0.9631, 0.2611, 0.9525], ["O", 0.0328, 0.0753, 0.8859], ["O", 0.6211, 0.6275, 0.9887], ["B", 0.9289, 0.8097, 0.9235], ["O", 0.7495, 0.737, 0.4936], ["Ti", 0.298, 0.389, 0.9008], ["Ti", 0.8406, 0.3621, 0.6963], ["N", 0.8521, 0.0024, 0.7337], ["Ti", 0.6593, 0.9421, 0.5532], ["N", 0.3625, 0.2235, 0.9037], ["N", 0.8688, 0.8791, 0.4594], ["N", 0.4279, 0.5225, 0.5013], ["O", 0.8453, 0.4614, 0.6513], ["O", 0.3594, 0.0812, 0.6144], ["O", 0.8799, 0.8394, 0.6639], ["O", 0.8974, 0.088, 0.6311], ["O", 0.1701, 0.311, 0.8716], ["Ti", 0.3843, 0.6152, 0.8577], ["Ti", 0.594, 0.4286, 0.9234], ["O", 0.3965, 0.4118, 0.6499], ["O", 0.5818, 0.2669, 0.6143], ["O", 0.1273, 0.6401, 0.9844], ["O", 0.8146, 0.9049, 0.5377], ["N", 0.2363, 0.6555, 0.493], ["Ti", 0.3734, 0.8815, 0.9201], ["O", 0.704, 0.9759, 0.8073], ["Ti", 0.3296, 0.1412, 0.5548], ["O", 0.4181, 0.2708, 0.773], ["O", 0.7333, 0.4501, 0.9539], ["O", 0.7665, 0.4643, 0.8058], ["Ti", 0.9185, 0.5546, 0.7894], ["O", 0.2515, 0.563, 0.6373], ["Ti", 0.0834, 0.9862, 0.5467], ["O", 0.0603, 0.6323, 0.5828], ["O", 0.5952, 0.1494, 0.9774], ["O", 0.8423, 0.7228, 0.923], ["Ti", 0.1301, 0.4289, 0.8195], ["Ti", 0.861, 0.2916, 0.8074], ["Ti", 0.6728, 0.6919, 0.6067], ["O", 0.2221, 0.9782, 0.6609], ["O", 0.2287, 0.2543, 0.6849], ["O", 0.6818, 0.0853, 0.5721], ["O", 0.5518, 0.1324, 0.8449], ["O", 0.5914, 0.6847, 0.5544], ["O", 0.0329, 0.0404, 0.492], ["Ti", 0.9996, 0.025, 0.7692], ["Ti", 0.0959, 0.5343, 0.6371], ["O", 0.4759, 0.1739, 0.5336], ["Ti", 0.1467, 0.3369, 0.551], ["O", 0.4151, 0.8996, 0.6518], ["O", 0.571, 0.9587, 0.5013], ["O", 0.9477, 0.876, 0.887], ["O", 0.0708, 0.8722, 0.732], ["Ti", 0.0945, 0.3149, 0.7139], ["O", 0.9769, 0.561, 0.4886], ["O", 0.1325, 0.125, 0.9839], ["O", 0.837, 0.2333, 0.8657], ["O", 0.6325, 0.3959, 0.5468], ["O", 0.6495, 0.7999, 0.8638], ["O", 0.3002, 0.9166, 0.9712], ["O", 0.4585, 0.908, 0.817], ["O", 0.171, 0.3279, 0.7719], ["O", 0.9738, 0.4121, 0.8323], ["O", 0.4441, 0.4984, 0.8975], ["O", 0.6233, 0.2849, 0.9034], ["Ti", 0.8988, 0.1613, 0.9108], ["O", 0.9576, 0.1725, 0.7906], ["O", 0.3132, 0.8337, 0.746], ["O", 0.6369, 0.5286, 0.6116], ["O", 0.7212, 0.2428, 0.7818], ["O", 0.0564, 0.8107, 0.52], ["O", 0.9956, 0.8282, 0.9603], ["O", 0.2205, 0.4782, 0.5329], ["O", 0.2433, 0.0003, 0.5433], ["B", 0.6707, 0.4645, 0.8327], ["O", 0.446, 0.66, 0.8051], ["Ti", 0.5347, 0.5322, 0.5531], ["N", 0.1388, 0.0914, 0.7435], ["O", 0.2666, 0.9903, 0.8934], ["Ti", 0.2224, 0.1375, 0.8769], ["B", 0.0064, 0.9651, 0.8647], ["Ti", 0.2745, 0.1858, 0.7688], ["O", 0.6127, 0.7128, 0.6642], ["O", 0.4078, 0.543, 0.589], ["O", 0.0663, 0.3806, 0.6027], ["O", 0.2657, 0.1226, 0.8217], ["O", 0.4918, 0.3654, 0.9685], ["O", 0.3375, 0.747, 0.8848], ["Ti", 0.6306, 0.2283, 0.545], ["N", 0.4876, 0.1911, 0.6794], ["Ti", 0.2172, 0.9545, 0.7191], ["O", 0.0634, 0.1581, 0.5713], ["O", 0.6727, 0.9934, 0.6801], ["O", 0.5735, 0.393, 0.8252]]}, "definitions": "The barrier for holes is the channel's valence edge less the insulator's, and that for electrons is the insulator's conduction edge less the channel's. By our own rule, the glass's valence edge passes over one filled level for every 20 anions, which in oxides usually puts it 0.2 to 0.7 eV under the highest, and with nitrogen can put it further. Its conduction edge passes over up to as many empty levels that are spread over fewer than ten atoms.", "notes_on_the_results": {"why_null": "Most of this design's stacks have no gap, so charge can cross their interfaces and pin the line-up. The mean barriers are left null, as are those of each stack with no gap."}, "run_times": ["r²SCAN and HSE06 on the channel's crystal in our DFT code (8 atoms): 40 s on 16 vCPUs (AMD EPYC).", "melt, quench and vibrations of the glass with PET-MAD, 6 runs (112 atoms): 1,031 to 2,638 s each on 4 vCPUs (AMD EPYC, Intel Xeon).", "r²SCAN relaxation of the glass in our DFT code, 6 runs (112 atoms): 287 to 1,018 s each on 16 vCPUs (AMD EPYC, Intel Xeon).", "levels of the glass in our DFT code, once with HSE06 and twice with dielectric-dependent PBE0, 6 runs (112 atoms): 287 to 1,979 s each on 16 vCPUs (AMD EPYC, Intel Xeon).", "melt and quench of the insulator on the channel with PET-MAD, 10 runs (230 atoms): 564 to 1,484 s each on 16 vCPUs (AMD EPYC, Intel Xeon).", "r²SCAN relaxation of the stack in our DFT code, 10 runs (230 atoms): 189 to 808 s each on 16 vCPUs (AMD EPYC, Intel Xeon)."]}